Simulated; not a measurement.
{"formula": "Ti2AlC", "space_group": "P6_3/mmc", "property": "sound speeds, the Debye temperature, and rough estimates of the thermal conductivity", "method": {"name": "Christoffel's equation for sound, starting from the crystal as relaxed in vdW-DF2", "program": "VASP 6.6.1", "run_in": "vdW-DF2", "by_quantity": ["Debye temperature, longitudinal speed of sound, transverse speed of sound: vdW-DF2, from the elastic constants"], "in_general": "The elastic constants, from strained cells in the ground state's own method, give the speeds and the Debye temperature. Cahill's model gives the conductivity of a glass, and Slack's formula a rough one for the crystal, with no scattering calculated and the anharmonicity guessed from Poisson's ratio. In our test on 51 measured crystals, with r²SCAN's elastic constants, Slack's was typically off by a factor of 2.6, either way. The ground state's own program gives the stresses. Our own scripts fit the elastic constants to them, and apply the published formulas."}, "values": {"longitudinal_sound_speed_of_a_polycrystal_in_km/s": 8.21, "shear_sound_speed_of_a_polycrystal_in_km/s": 5.15, "Debye_mean_of_the_sound_speeds_in_km/s": 5.67, "highest_sound_speed_in_any_direction_in_km/s": 8.34, "lowest_sound_speed_in_any_direction_in_km/s": 5.05, "acoustic_impedance_of_a_polycrystal_in_MRayl": 31.6, "Debye_temperature_from_the_elastic_constants_in_K": 691, "least_lattice_thermal_conductivity_at_300_K_by_Cahill's_model_in_W/(m_K)": 1.32, "lattice_thermal_conductivity_at_300_K_by_Slack's_formula_in_W/(m_K)": null}, "structure": {"cell": {"a": 3.118, "c": 13.81}, "sites": [["Ti", "4f", "1/3", "2/3", 0.5843], ["Al", "2c", "1/3", "2/3", 0.25], ["C", "2a", 0, 0, 0]], "relaxed_in": "vdW-DF2", "starting_structure": "a calculated one from the Materials Project"}, "notes_on_the_results": {"notes": ["Sound, from the elastic constants by VASP's vdW-DF2: in a polycrystal 8.21 km/s lengthwise and 5.15 in shear, from a bulk modulus of 123 GPa, a shear modulus of 102 GPa and a density of 3.85 g/cm³. Its acoustic impedance is 31.6 MRayl.", "The three waves' speeds in km/s are 8.34, 5.28 and 5.05 along a; 8.03, 5.05 and 5.05 along c. Over all directions they range from 5.05 to 8.34.", "Debye temperature: 691 K, from a mean speed of 5.67 km/s, which is over the single crystal's directions and weights the slowest waves most.", "Cahill's model gives 1.32 W/(m K) at 300 K for the conductivity that its lattice would have as a glass, which is roughly the least that it could have.", "In vdW-DF2 it is a metal, whose electrons carry and scatter heat, so Slack's estimate is left out."]}, "run_times": {"this_calculation": ["The learned potential PET-OMat, finite-difference Hessian to precondition DFT's relaxation, 4 runs (8 atoms): 6 s each on 4 vCPUs (AMD EPYC), summing to 24 s.", "VASP, vdW-DF2 relaxation in a fixed cell for the elastic constants, 4 runs (8 atoms, 2,420 k-points, 3 steps): 6.2 to 34 min each on 16 vCPUs, summing to 68 min.", "Together these used 18 vCPU-hours."]}}